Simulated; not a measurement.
{"formula": "Y8PSe3S4", "space_group": "R-3m", "property": "optical response and colour of a metal", "method": {"name": "r²SCAN", "program": "dft", "known_error": "In our tests on 21 metals, its reflectance near 633 nm missed the measured one by 4 percentage points in the median, but by 19 to 28 in copper, TiN and AuAl₂, and in an earlier test by 38 in VN."}, "notes": ["The spectrum is that of independent particles, without local fields or spin–orbit coupling. The free electrons' damping isn't calculated, but taken as 0.1 eV. The transitions between bands are smeared by 0.1 eV, and their lifetimes, which would smooth peaks and dips, are left out.", "A reflectance is a flat surface's at normal incidence, and the colour is that of its mirror reflection in daylight. They and ε are means over polarisations. The film is free-standing and has that mean ε, and the sunlight is AM1.5G. The sphere is far smaller than the wavelength, and a value for a range is a mean over photon energy. The dip is the lowest clear local minimum from 390 to 750 nm, and its place is only rough.", "The lowest plasmon is taken as the first energy at which ε₁ rises through zero with an ε₂ under 2, or under 5 if that zero is sharp. The strongest peak of energy loss can lie far higher. Over 8 eV ε₁ often grazes zero, so the plasmon can be many eV wide, and another zero could have counted. Its energy hasn't been tested against measurement."], "values": {"unscreened_plasma_energy_of_free_electrons_eV": 3.84, "least_unscreened_plasma_energy_over_polarisations_eV": 3.6, "polarisation_of_plasmon_and_onset": "none, as they are those of the mean ε", "lowest_plasmon_eV": 17.31, "interband_onset_eV": null, "reflectance_percent": {"450 nm": 13, "550 nm": 49, "633 nm": 64, "650 nm": 66}, "permittivity_at_633_nm": {"ε1": -5.1, "ε2": 3.9}, "dip_in_reflectance": {"wavelength_nm": 420, "reflectance_percent": 10}, "interband_ε2": {"0.5 eV": 68, "0.75 eV": 41, "1 eV": 21, "1.25 eV": 9.4, "1.5 eV": 6.0, "2 eV": 3.5, "3 eV": 2.0, "5 eV": 5.3}, "plasmonic_quality_−ε1/ε2_at_633_nm": 1.3, "colour_CIELAB": {"L*": 75, "a*": 2, "b*": 49, "C*": 49}, "sunlight_absorbed_by_an_opaque_piece_percent": 39, "daylight_through_a_10_nm_film_percent": 71, "width_of_hyperbolic_range_eV": 0.0, "absorption_of_a_small_sphere_in_water_um2_per_um3": {"400 to 700 nm": 43, "700 to 1350 nm": 7.9}, "mean_interband_ε2_from_800_to_2500_nm": 26}, "structure": {"cell": {"a": 7.979, "c": 19.509}, "sites": [["Y", "6c", 0, 0, 0.242], ["Y", "18h", 0.1583, 0.8417, 0.0864], ["P", "3a", 0, 0, 0], ["Se", "9e", 0.5, 0, 0], ["S", "3b", 0, 0, 0.5], ["S", "9d", 0.5, 0, 0.5]], "relaxed_in": "r²SCAN", "starting_structure": "a calculated one from the Alexandria database"}, "ground_state": {"method": "r²SCAN", "program": "dft", "energy_above_hull_meV_per_atom": 10, "magnetic_order": "none"}, "notes_on_the_results": {"notes": ["The free electrons' plasma energy is 3.84 eV (3.9 across c and 3.6 along c). The mean ε₁ first rises through zero at 2.62 eV, but with an ε₂ of 2.1 that is too damped to count as a plasmon. With such a loss a zero counts only if its width is under a fifth of its energy, and this one's width is 0.67 eV. The lowest zero that is sharp, or has little loss, is the plasmon at 17.31 eV.", "The mean ε₂ of the transitions between bands is already over 1 at 0.3 eV, the lowest energy that is looked at, so no onset is given. A clear window, in which it stays under 1 just above the plasmon, is looked for only where the plasmon lies under 5 eV.", "Between 0.5 and 5 eV, a small sphere of it in water absorbs with its most prominent peak at 2.21 eV, where its cross-section for each volume is 75 μm² per μm³ and ε is −2.6 + 2.7i for the polarisation that absorbs most. The sphere's plasmon needs ε₁ near −3.5 and a small ε₂.", "From 2.60 eV to 2.69 eV, ε₁ is negative for one polarisation and positive for another. But to count as hyperbolic it has to be larger in size than ε₂ in both, and no such range is 0.05 eV wide. Within that stretch it comes nearest at 2.64 eV, where ε is 0.29 + 1.9i across c and −0.31 + 2.2i along c."]}, "run_times": {"this_property": ["r²SCAN single point with independent-particle optics (16 atoms, 6×6×6 k-mesh, 225 bands, k·p interpolation between the k-points): 2.6 min on 4 vCPUs (AMD EPYC)."]}}